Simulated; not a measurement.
{"property": "charge levels of a point defect", "host": "wurtzite GaN", "formula": "GaN", "space_group": "P6_3mc", "defect": "Ge on a site of Ga", "symbol": "Ge_Ga", "method": "The defects' values and the gaps are calculated by DFT, and not measured. The main ones are the hybrid HSE06's, with r²SCAN's beside them where those were obtained. The program is the DFT code, a plane-wave PAW code, at 420 eV, with one mean-value k-point in each supercell. In every functional the cell is held at r²SCAN's lattice, and the host's sites and the distances between them are r²SCAN's. At each charge r²SCAN relaxed many starts in the small cell (sites, bonds made or broken, spins and random moves), and the best of those in the main cell. HSE06 then relaxed the best few at the charges that might be stable, with further starts where a carrier might settle on one atom. Charged cells have Kumagai and Oba's correction (Phys. Rev. B 89, 195205), by our own code, with the static permittivity. Band edges are the perfect crystal's in the same functional, a hybrid's from a coarse mesh plus r²SCAN's change to a fine one, and they aren't shifted to the measured gap. As a check of the size, r²SCAN's lowest structures were relaxed again in the large cell. There is no spin–orbit coupling, dispersion term or vibrational energy. Each run's spin is collinear and fixed. Open shells with no net spin were tried only on dangling bonds in a covalent crystal, or where some moments had turned over by themselves. Holes on separate anions were mostly tried only with parallel spins, so their net spin is undecided.", "known_error": "Against 60 measured levels of pairs, most of them in Si and none a deep one in an oxide, this method's HSE06 missed by 0.09 eV on average and by at most 0.42, so close levels or spins may be in the wrong order, and 14 of the 60 came out metastable or at or beyond a band's edge. Against 18 measured binding energies HSE06 missed by 0.21 eV on average and by at most 0.74, nearly always binding too strongly. Other functionals' values weren't checked against measurements. Levels in wide-gap oxides and nitrides are probably less sure, since they move with the share of exact exchange. The large cell moved about 95% of r²SCAN's levels and bindings by 0.09 eV or less, though it tends to move a layered host's further. Searching 61 defects again, with three times the random moves, found a lower state in HSE06 for 5 of them, by 0.2 to 0.5 eV, and at 7 of 183 stable charges.", "definitions": "Each charge has the lowest sites, shape and spin that were found for it, so a level may join states on unlike sites. Levels are thermodynamic. Stable charges, structures and unlabelled values are HSE06's. A level at or just beyond an edge is of a localised state, and may lie inside the real gap, above all where HSE06's is too narrow. Another functional's values are for the same charges, from its own valence band, and may lie outside its own gap. They're left out where no such state was obtained in it, or its lowest isn't counted. A state isn't counted if a carrier has over 30% of its weight spread on the far half of the atoms, so shallow, hydrogen-like levels are missing, and such a donor or acceptor shows as charged across the gap. Nor is one in which the host breaks down at an extreme charge, by joining its anions with more holes than the parts bring or by further atoms leaving their sites, though most that have a milder charge's shape do count, as do most pairs with v_O at +2. Such states weren't searched in full. A state's energy is its cell's less the perfect cell's, with its electrons exchanged at the valence band's top and no reservoir for its atoms. Its nearest atoms are in Å from its middle. An atom's moment is the spin in its share of the cell, which can be a neighbour's dangling bond's. A small v is a vacancy.", "notes_with_values_in_HSE06_unless_they_name_another_method": [], "band_gap_eV": {"HSE06": 3.2, "r2SCAN": 2.35}, "stable_charges_in_HSE06": [1], "charge_transition_levels": [], "states": [{"method": "HSE06", "charge": 1, "stable_for_fermi_levels_eV": [0.0, 3.2], "net_spin_μB": 0, "structure": "One Ge lies on a 4-fold site of Ga, with 4 N at 1.88 Å.", "energy_eV": {"HSE06": -513.63}, "of_which_Kumagai_Oba_correction_eV": 0.183, "nearest_atoms": ["Ge 0.00 0.00 0.00", "N 1.53 0.89 -0.62", "N -1.53 0.89 -0.62", "N 0.00 -1.77 -0.62", "N 0.00 0.00 1.88"]}], "search": {"charges_tried": [-1, 0, 1, 2, 3], "r2SCAN_relaxations_in_the_small_cell": 261, "r2SCAN_relaxations_in_the_main_cell": 8, "HSE06_relaxations": 1}, "host_crystal": {"lattice": "relaxed in r²SCAN", "primitive_cell_Å": ["3.1830 0.0000 0.0000", "-1.5915 2.7566 0.0000", "0.0000 0.0000 5.1833"], "atoms_Å": ["Ga 0.0000 1.8377 0.0001", "Ga 1.5915 0.9189 2.5917", "N 0.0000 1.8377 1.9530", "N 1.5915 0.9189 4.5447"], "static_permittivity_in_r2SCAN_xx_yy_zz": [9.6, 9.6, 10.6], "supercells": {"small": {"atoms": 72, "nearest_image_Å": 9.9}, "main": {"atoms": 156, "nearest_image_Å": 12.6, "matrix": [[3, -1, 1], [-2, -3, 2], [1, -2, -2]], "k_point": [0.23, 0.27, 0.25]}, "large": {"atoms": 312, "nearest_image_Å": 16.4}}}, "run_times": ["search of many r²SCAN relaxations, four at a time, in the small cell, 5 runs (72 atoms): 390 to 1,145 s each on 16 vCPUs (AMD EPYC).", "r²SCAN relaxation, in the main cell, 9 runs: 49 to 308 s each on 8 vCPUs (AMD EPYC).", "HSE06 band edges, in the primitive cell (4 atoms): 11 s on 32 vCPUs (AMD EPYC).", "r²SCAN band edges, in the primitive cell, 2 runs (4 atoms): 6 to 9 s each on 32 vCPUs (AMD EPYC).", "HSE06 relaxation, in the main cell, 2 runs: 6 to 7 s each on one H100.", "r²SCAN relaxation, in the large cell: 58 s on 32 vCPUs (AMD EPYC).", "r²SCAN relaxation, in the large cell: 5 s on one H100."]}